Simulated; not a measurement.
{"formula": "Ba2SiS4", "space_group": "Ama2", "property": "Bader charges", "method": {"name": "r²SCAN+rVV10, with Bader's analysis of the density", "program": "our DFT code", "known_error": "In our tests on over 100 crystals, our DFT code's and VASP's mean charges of an element differed by 0.01 e in the median, and by about 0.3 e at most, in perchlorates, where our DFT code's match a calculation with all the electrons."}, "notes": ["A Bader charge is not an oxidation state: in a salt it's usually smaller, and in an alloy it also counts how the atoms share the space.", "Our own script averages the atoms' charges, and gives any maximum of the density on a bond between two like atoms of a non-metal or metalloid to those atoms.", "The remaining notes are on the crystal's structure and ground state.", "The gap in r²SCAN+rVV10 is typically 20 to 30% too narrow, by our tests."], "caution": "The crystal's structure or ground state is in some doubt; see the notes after the results.", "values": {"mean_charges_e": {"Ba": 1.51, "Si": 2.68, "S": -1.42}, "mean_basin_volumes_Å3": {"Ba": 27.6, "Si": 5.8, "S": 33.7}}, "structure": {"cell": {"a": 10.071, "b": 10.545, "c": 7.379}, "sites": [["Ba", "4a", 0, 0, 0], ["Ba", "4b", 0.25, 0.1798, 0.4483], ["Si", "4b", 0.25, 0.2804, 0.9633], ["S", "4b", 0.25, 0.0994, 0.8344], ["S", "4b", 0.25, 0.4167, 0.7469], ["S", "8c", 0.0751, 0.2939, 0.1256]], "relaxed_in": "r²SCAN+rVV10", "starting_structure": "a calculated one from the Open Quantum Materials Database"}, "ground_state": {"method": "r²SCAN+rVV10", "program": "our DFT code", "energy_above_hull_meV_per_atom": 71, "magnetic_order": "none"}, "notes_on_the_results": {"notes": ["The remaining notes are on the crystal's structure and ground state.", "The crystal lies 71 meV per atom above another structure of this formula, one built by analogy with a form of Sr₂SiS₄, in space group P2_1/m.", "Another structure of this formula, one from the Materials Project in space group Pnma, lies 67 meV per atom below the crystal."]}, "run_times": {"this_property": ["Our DFT code, r²SCAN+rVV10 single point with Bader charges (14 atoms, 96 k-points): 60 s on 4 vCPUs (Intel Xeon)."]}}